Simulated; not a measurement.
{"material": "amorphous Ge₁₇In₆Ga₅Te₇₂", "family": "selector and phase-change alloys", "design": {"base": "Te", "second": "Ga", "second_percent": 5, "third": "In", "third_percent": 6, "fourth": "Ge", "fourth_percent": 17}, "nominal_atomic_percent": {"Ga": 5.0, "Ge": 17.0, "In": 6.0, "Te": 72.0}, "method": "One cell of this glass, which learned potentials quenched from the melt and DFT then relaxed. One cell's values scatter about the glass's. The melts were cooled under a load, which was chosen to bring six trial glasses near their measured densities. So fast a quench leaves more disorder than a real glass has, and the composition may really crystallise or unmix. VASP then calculated the cells in r²SCAN+rVV10 at one k-point, without spin. A cell counts as relaxed if no force is over 0.15 eV/Å. A learned potential proposes how the ions follow a strain or a field, and directions in which it slides are pinned. That can leave one cell's modulus a fifth too high. The moduli are Voigt's averages, an upper bound. Neighbours are counted within 0.4 Å of the sum of their covalent radii but not across four-membered rings, and their means are over the atoms. The mean bond length averages each kind of bond's median. The formation energy is from the elements' crystals and molecules, whose runs had their own cutoff and k-meshes, with no correction. The electrons' responses are plain r²SCAN's. The spectrum is of independent electrons on a finer mesh, with the empty bands raised by HSE06's shift. Tauc's line is fitted where α is 100,000 to 400,000 per cm. The index is at 1550 nm, from that spectrum alone. The index leaves out the defects' absorption, below the Tauc gap or under 0.25 eV in r²SCAN. A nearly gapless cell's index can be a fifth from the others'.", "check_against_measurements": {"summary": "Against measurements on chalcogenide films and glasses, this method's mean error, and its root-mean-square error in a change, were: density 3% low and 4% (32 cases, and 1 with no value); Young's modulus 14% low and 20% (32 cases); index 7% high and 11% (18 cases); dielectric constant κ 4% high and 24% (8 cases, and 2 with no value); Tauc gap 22% low and 29% (27 cases). Over amorphous materials of all sorts, they were 1% high and 2% for 50 bond lengths, and 1% high and 13% for 53 coordination numbers. Between like materials the Tauc gap did no better than predicting no change. There were too few cases to judge dielectric constant κ. No formation energy or thermal conductivity was compared.", "properties": {"density": {"bar": "met", "least_change_taken_as_resolved": "10%"}, "Young's modulus": {"bar": "missed, with an error in a change of 20%, against a bar of 13% and 44% for predicting no change", "least_change_taken_as_resolved": "22%"}, "refractive index": {"bar": "missed, with an error in a change of 11%, against a bar of 3.5% and 22% for predicting no change", "least_change_taken_as_resolved": "13%"}, "mean bond length": {"bar": "missed, with an error in a change of 2.7% among films, against a bar of 2% and 22% for predicting no change", "least_change_taken_as_resolved": "4%"}, "mean coordination number": {"bar": "missed, with an error in a change of 13% (15% among films), against a bar of 10% and 69% for predicting no change", "least_change_taken_as_resolved": "17%"}}, "failed": {"Tauc gap, between like materials": "an error in a change of 29%, against a bar of 9% and 24% for predicting no change"}}, "atoms_in_the_cell": {"Ga": 5, "Ge": 17, "In": 5, "Te": 71}, "density_g_per_cm3": 5.526, "youngs_modulus_gpa": 22.879, "mean_coordination": 2.796, "mean_bond_length_angstrom": 2.742, "formation_energy_ev_per_atom": -0.025, "bulk_modulus_gpa": 18.418, "shear_modulus_gpa": 8.847, "failures": [], "structure_from_the_learned_potential": {"cubic_cell_side_angstrom": 14.896, "positions_angstrom": {"Ga": [[14.099, 9.88, 6.83], [1.482, 12.659, 14.201], [3.087, 0.625, 11.671], [7.399, 13.775, 4.687], [11.338, 0.522, 11.853]], "Ge": [[10.348, 8.006, 13.655], [2.77, 0.03, 7.615], [12.066, 3.94, 6.559], [7.774, 7.1, 2.577], [1.312, 7.236, 9.539], [8.266, 0.304, 13.202], [12.304, 6.059, 7.927], [14.538, 7.073, 0.427], [9.346, 8.024, 9.728], [5.084, 13.891, 7.661], [4.674, 14.813, 0.443], [6.516, 3.593, 1.502], [4.222, 6.46, 2.326], [8.676, 10.772, 3.756], [4.752, 7.97, 10.292], [11.617, 9.951, 1.478], [8.626, 14.018, 8.819]], "In": [[0.14, 2.16, 9.479], [2.965, 10.023, 7.134], [11.423, 13.333, 5.821], [14.635, 1.976, 13.454], [5.728, 6.687, 13.748]], "Te": [[3.615, 0.55, 4.164], [12.122, 12.959, 11.332], [11.885, 11.588, 14.253], [0.346, 0.83, 1.786], [8.359, 8.603, 12.069], [1.119, 9.75, 5.11], [0.567, 5.003, 1.812], [13.715, 6.051, 13.049], [1.526, 14.071, 5.478], [6.731, 0.695, 6.494], [3.74, 5.203, 0.151], [14.819, 9.496, 9.466], [14.622, 14.114, 12.91], [5.202, 9.37, 14.254], [5.099, 1.396, 10.192], [13.064, 4.594, 4.255], [1.599, 8.81, 0.55], [2.346, 10.815, 9.734], [11.187, 0.297, 8.041], [12.885, 2.614, 11.242], [0.618, 3.454, 5.227], [5.501, 11.327, 6.735], [13.355, 2.826, 0.869], [12.598, 9.226, 13.024], [14.721, 5.367, 8.575], [7.2, 4.791, 8.274], [12.04, 8.199, 6.384], [8.9, 2.789, 2.591], [1.9, 12.874, 1.881], [2.324, 2.751, 12.951], [5.012, 5.369, 11.351], [9.985, 5.322, 3.128], [1.327, 14.477, 9.866], [10.753, 9.978, 8.673], [2.713, 2.384, 2.295], [10.519, 1.069, 14.295], [13.544, 12.365, 7.378], [3.821, 13.413, 13.139], [12.66, 13.888, 1.684], [6.994, 7.658, 8.452], [8.865, 12.135, 6.161], [5.922, 13.56, 10.101], [2.143, 6.916, 11.912], [7.666, 4.612, 10.982], [7.899, 8.544, 4.922], [5.384, 8.856, 2.057], [8.977, 1.062, 10.76], [3.45, 7.262, 7.933], [13.869, 1.873, 6.859], [1.062, 10.293, 13.196], [9.209, 5.379, 5.833], [6.296, 10.489, 9.585], [12.863, 7.8, 2.237], [11.48, 0.424, 3.819], [9.587, 11.964, 10.499], [6.232, 1.692, 14.042], [9.875, 2.573, 6.627], [7.898, 12.625, 13.337], [9.181, 9.108, 0.857], [11.08, 5.501, 13.986], [5.925, 5.227, 3.822], [14.317, 11.994, 2.897], [1.944, 6.813, 3.496], [5.328, 12.327, 3.99], [3.217, 2.557, 6.914], [10.84, 5.932, 10.063], [11.425, 10.722, 3.956], [8.665, 14.321, 2.431], [2.586, 3.588, 9.433], [7.892, 5.326, 14.812], [6.592, 12.887, 0.94]]}}, "structure_relaxed_by_dft": {"cubic_cell_side_angstrom": 14.994, "positions_angstrom": {"Ga": [[14.149, 9.84, 7.051], [1.469, 12.705, 14.166], [2.942, 0.581, 11.694], [7.484, 13.873, 4.742], [11.37, 0.631, 11.866]], "Ge": [[10.475, 8.083, 13.783], [2.681, 14.969, 7.734], [12.117, 3.895, 6.615], [7.938, 7.196, 2.652], [1.342, 7.42, 9.554], [8.305, 0.448, 13.218], [12.518, 5.972, 8.043], [14.697, 7.13, 0.56], [9.572, 7.98, 9.89], [5.025, 13.987, 7.725], [4.6, 0.047, 0.281], [6.515, 3.603, 1.545], [4.272, 6.429, 2.366], [8.829, 10.957, 3.742], [5.28, 7.931, 9.927], [11.796, 10.046, 1.519], [8.637, 14.101, 8.841]], "In": [[0.102, 2.12, 9.431], [2.812, 10.365, 7.314], [11.538, 13.404, 5.764], [14.658, 2.086, 13.466], [5.658, 6.756, 13.928]], "Te": [[3.49, 0.313, 4.239], [12.143, 13.13, 11.441], [11.9, 11.704, 14.389], [0.325, 0.823, 1.684], [8.443, 8.622, 12.141], [1.061, 9.747, 5.283], [0.603, 5.065, 1.951], [13.827, 6.101, 13.279], [1.403, 13.958, 5.633], [6.637, 0.675, 6.453], [3.756, 5.136, 0.205], [14.852, 9.563, 9.599], [14.649, 14.246, 12.96], [5.368, 9.493, 14.371], [4.675, 1.584, 9.982], [13.107, 4.634, 4.331], [1.643, 8.888, 0.65], [2.792, 10.851, 10.074], [11.33, 0.266, 8.043], [12.966, 2.718, 11.191], [0.578, 3.386, 5.228], [5.438, 11.469, 6.719], [13.429, 2.875, 0.839], [12.733, 9.324, 13.194], [0.147, 5.644, 8.031], [7.326, 4.561, 8.674], [12.021, 8.192, 6.598], [8.984, 2.877, 2.586], [1.877, 13.021, 1.743], [2.309, 2.732, 12.997], [4.94, 5.646, 11.419], [10.092, 5.405, 3.173], [1.135, 14.505, 9.983], [10.758, 9.999, 8.691], [2.735, 2.258, 2.335], [10.564, 1.255, 14.3], [13.594, 12.395, 7.407], [3.808, 13.504, 13.086], [12.7, 13.943, 1.703], [7.394, 7.303, 8.319], [8.95, 12.22, 6.19], [6.067, 13.676, 10.114], [2.102, 6.907, 11.916], [7.624, 4.615, 11.416], [8.058, 8.697, 4.906], [5.578, 8.779, 2.04], [9.017, 1.116, 10.72], [3.52, 7.495, 7.948], [13.877, 1.754, 6.858], [1.191, 10.251, 13.28], [9.372, 5.39, 5.839], [5.609, 10.613, 10.382], [12.974, 7.873, 2.329], [11.506, 0.478, 3.791], [9.586, 12.116, 10.581], [6.167, 1.775, 13.919], [9.955, 2.443, 6.714], [8.003, 12.837, 13.457], [9.298, 9.211, 0.888], [11.241, 5.59, 14.268], [6.108, 5.308, 3.831], [14.43, 12.055, 2.871], [2.053, 6.76, 3.644], [5.546, 12.181, 4.039], [3.13, 2.399, 6.623], [11.059, 5.895, 10.231], [11.618, 10.815, 4.022], [8.758, 14.523, 2.507], [2.614, 3.527, 9.282], [7.879, 5.439, 14.991], [6.585, 13.231, 0.881]]}}, "run_times": ["melt and quench on a learned NEP in LAMMPS, and an anneal on PET-MAD-S 1.6, 6 runs (98 to 102 atoms): 748 to 1,162 s each on 4 vCPUs (AMD EPYC).", "r²SCAN+rVV10 relaxation in VASP, 6 runs (98 to 102 atoms): 801 to 3,807 s each on 16 vCPUs (AMD EPYC, Intel Xeon).", "r²SCAN response to a field in VASP, 2 runs (98 atoms): 4,882 to 5,656 s each on 16 vCPUs (AMD EPYC).", "r²SCAN+rVV10 force constants in VASP, 2 runs (98 atoms): 696 to 934 s each on 16 vCPUs (AMD EPYC).", "r²SCAN+rVV10 elastic constants in VASP, 6 runs (98 to 102 atoms): 880 to 1,530 s each on 16 vCPUs (AMD EPYC, Intel Xeon).", "HSE06 levels in VASP, 4 runs (98 to 102 atoms): 176 to 241 s each on 16 vCPUs (AMD EPYC).", "r²SCAN optical spectrum in VASP, 4 runs (98 to 102 atoms): 545 to 875 s each on 16 vCPUs (AMD EPYC).", "r²SCAN response to a field in VASP, with no result, 2 runs: 118 to 10,289 s each on 16 vCPUs (AMD EPYC)."]}